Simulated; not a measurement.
{"step": "Co(tmeda)Cl2* → Co(tmeda)Cl* + Cl*", "covered_by": "H*, 16 in the cell, or 10.2 a nm²", "abbreviations": {"tmeda": "tetramethylethylenediamine, C6H16N2"}, "face": "CoSi(100)", "about": "Part of a network of reactions for the thermal atomic layer deposition of CoSi on itself. The slab was cut from the crystal at rev-vdW-DF2's lattice (a = 4.419 Å), and is 7.5 Å thick, with its lowest 50% of atoms held and Co and Si outermost. In rev-vdW-DF2 it had the lowest surface energy, by only 1 to 3%, of 29 endings of 6 low-index faces that aren't polar, each in its smallest cell, at chemical potentials midway between those of the film's equilibria with its two neighbouring solids. In rev-vdW-DF2's tests of this slab with Cl, CO and an adatom, a finer k-mesh than the energies' moved an energy of adsorption by up to 0.008 eV (0.5%), a wider cell (where the site was the same) by 0.005 eV (0.3%), and more held layers by 0.01 eV (0.7%), where the percentages are of those energies' mean size. The clean slab has no moment in rev-vdW-DF2, but r²SCAN+rVV10 has a magnetic state that is 20 meV an atom lower, which isn't used.", "method": "Plane-wave PAW DFT in our DFT code. rev-vdW-DF2 made the structures and vibrations, from starts that learned potentials proposed, and r²SCAN+rVV10, optB88-vdW and RPBE are single points on those structures. optB88-vdW is close kin to rev-vdW-DF2, so their agreement shows little. RPBE has no dispersion, so it binds large fragments too weakly, to the slab and to each other. A star marks what is adsorbed. Energies are electronic, with no zero-point energy unless they say so. PET-MAD ran with D3 dispersion. The slab is Co64Si64, with its lowest 64 atoms held, in a cell of 1.56 nm² by 27.5 Å, with a dipole correction. Its k-mesh is 2×2 shifted for structures and 2×2 shifted for energies, which are extrapolated from a Gaussian smearing of 0.2 eV. Each energy had a search for lower electronic states. rev-vdW-DF2's also tested for a magnet, and the other methods have spin only where it found one. In a bond or a structure the slab's atoms are marked (s) and the layer's (l), and z is from the slab's highest atom under the layer alone. Atoms count as bonded within 1.22 times the sum of their covalent radii plus 0.1 Å, and hollows of different stacking aren't told apart. Wavenumbers are with the slab held still, so by the reduced mass the stretch of a bond to one of its atoms is too low, by up to about half where that atom is much the lighter. The layer is held still too, so the stretch of a heavy atom's bond to one of its light atoms can be several times too low. The layer's copies are spectators, and whatever the equation names is added to them. Every structure has that same count, which stay whole on the slab but are arranged anew, and its energy is taken against the layer alone, as its own search arranged it, which needn't be the lowest way. What is added can squeeze the spectators into the rest of a small cell, which can cost more than on a wide face at this coverage. Only a metal atom that is added, bare or in a complex, may bond to spectators, and not if one of its ligands is their like. Any other bond to one counts as another species, and so as another step. Whether such a layer would form, or last at a process's temperature, isn't tested here. Each reactant and product is at its lowest found, in a cell of its own with the whole layer. But Co(tmeda)Cl2* was sought by landing the free molecule, so a lower form may lie behind a barrier. A path may pass through such a form, and the values still count from the given one.", "the_layer_alone_in_rev-vdW-DF2": {"copies_by_their_bonds": {"H to 1 Co": 8, "H to 1 Co and 1 Si": 8}}, "search": "The learned potential PET-MAD began 18 scans and 40 guesses with the bonds half made, tried tops in 64 further arrangements of the spectators, and refined the lowest. A further search put DFT's top on the clean face among the spectators. DFT tried only the lowest few paths, and a lower one may exist. Moves between sites, of the spectators too, are taken to be faster than the step.", "known_errors": ["Against 15 barriers of small molecules on Ru, Rh, Ir and NiAl, derived from measurements (three are those of functionals that match molecular beams, one of them RPBE), the mean absolute error was 0.41 eV (46% of the mean size) in rev-vdW-DF2, 0.50 (55%) in r²SCAN+rVV10, 0.35 (39%) in optB88-vdW and 0.16 (18%) in RPBE. On average rev-vdW-DF2 put the 7 from the gas 0.56 eV (77%) too low, the 5 splittings on the surface 0.29 eV (31%) too low and the 3 recombinations 0.28 eV (22%) too high. In rev-vdW-DF2, 29 differences between them of over 0.2 eV (0.87 on average) were 58% off, and 86% had the right sign. So rev-vdW-DF2 missed our pass mark (0.2 eV and 25%, with differences under 50% off and 85% right in sign). RPBE met it. Trends between faces are barely tested. No measured case had a halogen, a precursor or a large ligand, or was on Mo or a silicide.", "In all 26 whole reactions that were checked against tabulated enthalpies (of metal halides, carbonyls and RuO₄), all four methods put the way from the gaseous precursor to the film too far uphill, by a mean 1.6 to 1.9 eV a molecule (47% to 57% of the mean size). Their spread doesn't show this error, and how it's shared among the steps is unknown.", "That check is of clean faces. Among spectators only two values were checked, water's binding among O on Ru and CO's barrier to burning among O on Rh (with 0.44 of a layer, against the measured 0.5), and the mean absolute error was 0.18 eV (20% of the mean size) in rev-vdW-DF2, 0.33 (37%) in r²SCAN+rVV10, 0.18 (21%) in optB88-vdW and 0.27 (30%) in RPBE. These are too few for a pass.", "A lower arrangement may exist. A fragment that is no step's reactant has seldom had such a start.", "Of 161 random states and tops on covered faces, a search twice as long from another seed found one lower by over 0.1 eV for 29 (18%), by 1.12 eV at most, and only a higher one for 25. It found one for 1 of the 2 that had none.", "In 14 random cases with no spin in the narrower cells, VASP's r²SCAN+rVV10 gave the saddles' heights over their two ends within 0.008 eV of this program's on average (1.0% of their mean size), and 0.04 eV at worst."], "outcome": "The top is a saddle that was converged on DFT's forces, with a negative curvature along its mode. DFT relaxations from its two sides gave the structures before and after it. Those could stop at 0.05 eV/Å, so either may be a shelf and no true minimum.", "top_above_the_reactants_eV": {"covered": {"rev-vdW-DF2": 0.12, "optB88-vdW": 0.03, "RPBE": -0.67}, "clean": {"rev-vdW-DF2": 0.14, "r²SCAN+rVV10": 0.18, "optB88-vdW": 0.13, "RPBE": 0.13}}, "top_above_the_free_molecule_eV": {"covered": {"rev-vdW-DF2": -1.37, "optB88-vdW": -1.33, "RPBE": 0.79, "range": "2.16 eV, 186% of their mean size (0.04 eV without RPBE)", "signs": "differ, but only by RPBE's"}, "clean": {"rev-vdW-DF2": -3.58, "optB88-vdW": -3.52, "RPBE": -1.01}}, "rise_of_the_top_from_the_clean_face_eV": {"rev-vdW-DF2": 2.2, "optB88-vdW": 2.19, "RPBE": 1.81, "range": "0.39 eV, 19% of their mean size (0.01 eV without RPBE)", "signs": "agree"}, "entrance": "PET-MAD pressed the molecule through the layer onto the slab and lifted it off in several ways, and DFT relaxed only the highest point of the lowest one or two, with the height of its centre held and springs that keep its bonds from stretching far, which can raise it. A point whose layer then moved by over 0.8 Å is passed over, so the easiest way in may be lower. It lay 3.0 Å from the slab, and at 0.11 eV against the free molecule in rev-vdW-DF2. It was still 1.3 Å above the layer there, so that energy probably comes from bending the molecule or rearranging the layer, which weren't told apart. It may be a real cost of getting ready to bind, or may be the search's. In rev-vdW-DF2 it takes 0.6 eV/Å to hold it there, so it's on a steep slope, and the top lies elsewhere. The layer moved by up to 0.4 Å in that relaxation, so a point further in may lie higher.", "rates": {"about": "By transition-state theory, at kT/h over the highest in free energy of the top and the two sides, with no tunnelling, diffusion or count of equivalent paths. Where two fragments meet, a constant is per site, and is to be multiplied by both coverages. The adsorbate's atoms vibrate harmonically on a rigid slab, with imaginary modes and those under 50 cm⁻¹ raised to that, which understates the entropy of what is loosely bound. They leave out the layer's own vibrations and the entropy of its arrangements. The products apart have no energy here, so no rise to them is counted.", "°C": [200, 300, 400], "forward": {"rev-vdW-DF2_zero_point_change_to_the_top_eV": -0.04, "rev-vdW-DF2_prefactor_over_the_top_at_300_°C_per_s": "6.7e+13", "log10_rate_constant_per_s": {"rev-vdW-DF2": [12.9, 13.1, 13.1], "r²SCAN+rVV10": [12.0, 12.4, 12.7], "optB88-vdW": [13.0, 13.1, 13.1], "RPBE": [13.0, 13.1, 13.1], "range": [1.0, 0.7, 0.4], "range_without_RPBE": [1.0, 0.7, 0.4]}}, "from_the_gas": {"about": "Of an ideal gas that is trapped at every collision, and then either leaves or takes this step, on 15 sites a nm². It assumes a free way to where the path begins, which may be a ready hole in the layer, so the real chance may be orders of magnitude lower.", "collisions_per_site_and_s_at_10_Pa": [5100.0, 4700.0, 4300.0], "log10_chance_per_collision_if_the_way_in_is_free": {"rev-vdW-DF2": [0.0, 0.0, 0.0], "optB88-vdW": [0.0, 0.0, 0.0], "RPBE": [-24.8, -21.8, -19.7], "range": [24.8, 21.8, 19.7], "range_without_RPBE": [0.0, 0.0, 0.0]}}}, "in_rev-vdW-DF2": {"apart": {"Co(tmeda)Cl2*": "Co to 2 Co and 2 Si; N to 1 Co; Cl to 1 Co (×2)"}, "along_the_path": {"before": {"eV_against_the_top_on_the_structures_mesh": -0.07, "parting_Co1–Cl27_Å": 2.44, "bonded": "Co to 1 Co and 1 Si; Cl to 1 Co (×2)"}, "top": {"eV_against_the_top_on_the_structures_mesh": 0.0, "parting_Co1–Cl27_Å": 3.03, "bonded": "Co to 1 Co and 1 Si; Cl to 1 Co (×2)"}, "after": {"eV_against_the_top_on_the_structures_mesh": -0.5, "parting_Co1–Cl27_Å": 4.21, "bonded": "Co to 1 Co and 1 Si; Cl to 1 Co; Cl to 1 Si"}}, "at_the_top": {"bonds_to_the_slab_Å": {"Co1–Si(s)": [2.28], "Co1–Co(s)": [2.66], "Cl26–Co(s)": [2.23], "Cl27–Co(s)": [2.26]}, "own_bonds_Å": {"Co1–N6": 2.14, "C2–N6": 1.48, "N6–C7": 1.48, "N6–C11": 1.49, "C11–C14": 1.52, "Co1–N17": 2.28, "C14–N17": 1.48, "N17–C18": 1.48, "N17–C22": 1.48, "Co1–Cl26": 2.32}, "bader_charge_e": -0.34, "bader_charges_e": {"Co1": 0.6, "C2": 0.28, "N6": -0.93, "C7": 0.28, "C11": 0.3, "C14": 0.3, "N17": -0.94, "C18": 0.28, "C22": 0.3, "Cl26": -0.55, "Cl27": -0.59}, "work_function_eV": {"the_layer_alone": 4.95, "with_it": 3.87}, "moment_of_the_cell_μB": 2.1, "wavenumbers_cm-1": "67i 36 47 55 73 84 106 126 140 150 181 200 203 220 233 248 254 260 261 271 285 302 325 375 383 443 447 467 497 572 760 785 911 938 983 985 997 1021 1043 1081 1083 1098 1145 1168 1185 1220 1221 1265 1270 1332 1366 1386 1390 1409 1416 1422 1427 1433 1434 1438 1441 1447 1452 1456 1458 2879 2886 2896 2899 2900 2906 2991 2993 3005 3010 3011 3018 3057 3063 3065 3081", "to_the_nearest_spectators_Å": ["H8–H(l) 2.03", "H23–H(l) 2.32", "H21–H(l) 2.55"], "structure_Å": "Co1 0.00 0.00 1.93; C2 -2.61 -0.81 3.26; H3 -2.81 0.27 3.23; H4 -2.95 -1.26 2.32; H5 -3.15 -1.27 4.10; N6 -1.15 -1.04 3.40; C7 -0.97 -2.51 3.44; H8 -1.24 -2.94 2.47; H9 -1.63 -2.95 4.22; H10 0.07 -2.78 3.65; C11 -0.68 -0.44 4.68; H12 -1.00 -1.08 5.53; H13 -1.19 0.53 4.80; C14 0.83 -0.26 4.70; H15 1.15 0.08 5.71; H16 1.33 -1.21 4.50; N17 1.27 0.71 3.68; C18 2.74 0.64 3.51; H19 3.02 -0.34 3.12; H20 3.24 0.82 4.48; H21 3.06 1.41 2.80; C22 0.98 2.09 4.14; H23 1.22 2.81 3.35; H24 -0.08 2.21 4.39; H25 1.59 2.32 5.03; Cl26 -1.28 1.92 2.09; Cl27 1.99 -2.27 2.17; Si(s) -0.50 -1.12 0.00; Co(s) -1.49 1.11 0.02; Co(s) 1.71 -2.17 -0.06; H(l) -1.66 -4.55 1.32; H(l) 1.80 2.96 1.10; H(l) 4.97 1.91 1.19"}}, "notes": ["The two faces' tops are bound in unlike ways, so their difference includes a change of path.", "Where a top lies below the reactants or the products, the barrier is only the rise to the higher of those.", "In RPBE the reactant lies above the free molecule at this structure, so barriers and rates from that state mean little there."], "doubts": ["Some of these results are doubtful; see the notes after them."], "notes_on_the_results": {"doubts": ["Co(tmeda)Cl2* on the clean face has a moment, but r²SCAN+rVV10 would make the whole slab a magnet. So that method ran without spin, and its energy includes rev-vdW-DF2's change with spin, of -0.00 eV.", "The top has a moment, but r²SCAN+rVV10 would make the whole slab a magnet. So that method ran without spin, and its energy includes rev-vdW-DF2's change with spin, of -0.51 eV."]}, "run_times": ["a search for a fragment's layers with the learned potential PET-MAD (165 atoms): 6,448 s on 16 vCPUs (Intel Xeon).", "anneals by molecular dynamics, and relaxations with a learned potential, and not DFT (144 atoms): 47 s on one shared H100.", "relaxations with a learned potential, and not DFT (144 atoms): 1 s on one shared H100.", "rev-vdW-DF2 relaxation of a slab in our DFT code, 4 runs (144 atoms): 123 to 362 s each on 16 vCPUs (AMD EPYC, Intel Xeon).", "rev-vdW-DF2 single point on a slab in our DFT code, with a search for lower electronic states, 5 runs (144 to 171 atoms): 45 to 1,797 s each on 16 vCPUs (AMD EPYC).", "a search for a fragment's poses with the learned potential PET-MAD (155 atoms): 836 s on 16 vCPUs (AMD EPYC).", "a search for a step's saddles with the learned potential PET-MAD, 3 runs (155 to 171 atoms): 687 to 2,280 s each on 16 vCPUs (AMD EPYC, Intel Xeon).", "a search for a fragment's poses among spectators with the learned potential PET-MAD (171 atoms): 1,359 s on 16 vCPUs (AMD EPYC).", "rev-vdW-DF2 search for a saddle and its ends in our DFT code, with the learned potential PET-MAD choosing the steps (171 atoms): 6,193 s on 16 vCPUs (Intel Xeon).", "r²SCAN+rVV10 single point on a slab in our DFT code, with a search for lower electronic states, 2 runs (144 to 171 atoms): 218 to 402 s each on 16 vCPUs (AMD EPYC, Intel Xeon).", "optB88-vdW single point on a slab in our DFT code, with a search for lower electronic states, 2 runs (144 to 171 atoms): 55 to 1,118 s each on 16 vCPUs (AMD EPYC).", "RPBE single point on a slab in our DFT code, with a search for lower electronic states, 2 runs (144 to 171 atoms): 41 to 1,048 s each on 16 vCPUs (AMD EPYC, Intel Xeon).", "rev-vdW-DF2 force constants of an adsorbate by finite differences in our DFT code, 5 runs (171 atoms): 1,722 to 4,417 s each on 16 vCPUs (AMD EPYC, Intel Xeon)."]}